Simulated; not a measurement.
{"material": "amorphous Al₀.₈Ga₀.₂O₁.₅ on monolayer MoSe₂", "family": "amorphous insulators on monolayer channels", "design": {"channel": "MoSe2", "host": "Al", "guest": "Ga", "share": 0.2, "nitrogen": 0}, "what": "one periodic stack of amorphous Al₀.₈Ga₀.₂O₁.₅ and monolayer MoSe₂, with two interfaces", "formula": "Al48Ga12Mo12H8O94Se24", "method": "A stack is periodic, with one perfect trigonal prismatic sheet of 12 formula units between the two faces of a film of the insulator. The film was melted and quenched alone by the learned potential PET-MAD, with every mass set to 25 u, and four hydrogens on each face, which extra anions balance (two H₂O in an oxide). Restraints kept it within 21 Å, the anions apart, and each hydrogen on an anion near its face. That potential, with D3's dispersion, laid the sheet on the film and set the stack's height. Then r²SCAN+rVV10 relaxed its atoms for up to about eight steps at Γ, and r²SCAN at one other k-point lined up the sheet and the film's middle by the potentials at their atoms. The insulator's edges are medians over 6 cells of the glass alone, which PET-MAD quenched and r²SCAN relaxed. They are from PBE0 with 1/ε∞ of exact exchange, in one snapshot of PET-MAD's zero-point and 300 K vibrations. The sheet is cut from the 2H crystal, as r²SCAN+rVV10 relaxes that. Its edges are the free sheet's in HSE06, each moved as spin–orbit coupling moves r²SCAN's. The code is our DFT code, but for the crystal, the spin–orbit shifts and the glass's ε∞, which are VASP's.", "check_against_measurements": {"summary": "This method failed its check, against 20 barriers for holes by photoemission on MoS₂ and WS₂ of one or more layers. A change of insulator was 1.31 eV off (root mean square), where 0.5 was allowed and predicting no change gives 1.28. The values were 1.0 eV off, and the worst, one each of TiO₂ and ZnO, 2.5 eV. Three changes of channel on silica were 0.95 eV off, against 0.57. Six conduction edges by internal photoemission were from 0.4 eV too low to 1.4 eV too high. These figures are from before hydrogen was tethered to the anions in the melt. The channel's gap, which the barrier for electrons subtracts, is unchecked, as are the density, the permittivity and the bonds.", "properties": {}}, "caveats": ["The barriers rest on the dipoles of the film's faces, which the potential and the assumed amount of hydrogen set, and the standard errors leave that out. The potential feels no long-range field, and nothing keeps a film unpolarised. So a stack's barriers are for the film's middle, between faces whose own can differ by 2 eV. An insulator that is grown on a sheet may meet it quite differently, and its screening of the sheet's gap isn't included.", "A stack has a gap if r²SCAN gives it over 0.3 eV at its one k-point. The others are averaged in, and the mean is unsound if they are the majority.", "By our own rule, a cell is partly crystallised if its cations' strongest Bragg peak is over half a perfect crystal's. Glassy ones have 0.15 to 0.4 of it, and some lie between.", "The hybrid's gaps of these glasses can miss those of real films by about 2 eV either way. Silica's is 9.9 eV against a measured 8.9 (Afanas'ev and Stesmans, 2000).", "The quick quench leaves defects in some films, such as molecules of water, or silicon with under four anions."], "this_stack": {"electron_barrier_ev": 1.786, "hole_barrier_ev": 3.018, "r2scan_gap_at_one_k_point_ev": 2.002}, "mean_of_all_stacks": {"electron_barrier_ev": 1.09, "hole_barrier_ev": 3.712, "percent_with_a_gap": 100.0}, "partly_crystallised": false, "strongest_bragg_peak_of_the_cations": 0.178, "closest_pair_across_without_hydrogen": {"atoms": "Se–O", "angstrom": 2.99}, "hydrogens_on_no_anion": 0, "oxygens_with_two_or_more_hydrogens": 1, "quench_ps": 15.0, "structure_from_learned_potential": {"lattice_angstrom": [[11.46, 0.0, 0.0], [-5.73, 9.924, 0.0], [0.0, 0.0, 26.338]], "sites_fractional": [["Mo", 0.1871, 0.6792, 0.0635], ["Se", 0.8539, 0.3455, 0.0004], ["Se", 0.854, 0.3458, 0.1263], ["Mo", 0.3542, 0.0127, 0.0633], ["Se", 0.0201, 0.6784, 0.0006], ["Se", 0.0197, 0.6792, 0.1261], ["Mo", 0.1853, 0.1788, 0.0624], ["Se", 0.8525, 0.8456, 0.9996], ["Se", 0.8524, 0.8455, 0.1258], ["Mo", 0.3529, 0.5131, 0.0627], ["Se", 0.0191, 0.1793, 0.9999], ["Se", 0.0198, 0.1789, 0.1257], ["Mo", 0.5209, 0.8464, 0.0638], ["Se", 0.1863, 0.5134, 0.0], ["Se", 0.1871, 0.5127, 0.1262], ["Mo", 0.5192, 0.345, 0.0628], ["Se", 0.1864, 0.0112, 0.0001], ["Se", 0.1857, 0.0123, 0.1249], ["Mo", 0.6865, 0.6794, 0.0626], ["Se", 0.3528, 0.3459, 0.9997], ["Se", 0.3519, 0.3456, 0.1248], ["Mo", 0.8533, 0.0126, 0.063], ["Se", 0.5198, 0.6805, 0.0002], ["Se", 0.5203, 0.6783, 0.1254], ["Mo", 0.6873, 0.1797, 0.0633], ["Se", 0.3551, 0.8463, 0.0015], ["Se", 0.3534, 0.846, 0.1266], ["Mo", 0.8543, 0.5119, 0.0633], ["Se", 0.52, 0.1785, 0.0], ["Se", 0.5203, 0.1801, 0.1261], ["Mo", 0.0185, 0.8447, 0.0628], ["Se", 0.6873, 0.5116, 0.0008], ["Se", 0.6871, 0.5128, 0.125], ["Mo", 0.0204, 0.3461, 0.0632], ["Se", 0.6865, 0.0128, 0.0005], ["Se", 0.6879, 0.0136, 0.1262], ["O", 0.0634, 0.2207, 0.4201], ["O", 0.6892, 0.5716, 0.6641], ["O", 0.2262, 0.9987, 0.8581], ["Ga", 0.424, 0.2613, 0.5402], ["O", 0.1592, 0.1134, 0.6855], ["O", 0.9507, 0.6483, 0.6164], ["O", 0.4888, 0.5341, 0.3162], ["O", 0.2448, 0.5679, 0.7317], ["O", 0.0279, 0.5004, 0.4559], ["Al", 0.2115, 0.1725, 0.2828], ["Al", 0.2728, 0.0928, 0.6452], ["O", 0.9796, 0.5024, 0.6812], ["Al", 0.7082, 0.3496, 0.467], ["O", 0.7905, 0.4742, 0.2699], ["Al", 0.3136, 0.8486, 0.6354], ["Al", 0.1296, 0.3586, 0.295], ["Al", 0.486, 0.6916, 0.3211], ["O", 0.3756, 0.2742, 0.8265], ["O", 0.7376, 0.7814, 0.5945], ["O", 0.0257, 0.4089, 0.2681], ["O", 0.9367, 0.9533, 0.3775], ["O", 0.7027, 0.3515, 0.6622], ["Al", 0.6564, 0.9879, 0.3443], ["O", 0.6607, 0.8389, 0.3185], ["Al", 0.0425, 0.5523, 0.6145], ["O", 0.9064, 0.5108, 0.3517], ["O", 0.679, 0.7228, 0.7299], ["O", 0.9167, 0.7997, 0.2882], ["O", 0.3166, 0.0882, 0.4955], ["O", 0.1495, 0.7205, 0.7532], ["Al", 0.9653, 0.1194, 0.3665], ["O", 0.3042, 0.7585, 0.4747], ["O", 0.7468, 0.1394, 0.685], ["Al", 0.886, 0.9384, 0.6045], ["O", 0.5802, 0.5327, 0.447], ["O", 0.82, 0.0735, 0.4757], ["Al", 0.3828, 0.1433, 0.8493], ["O", 0.6297, 0.1253, 0.5969], ["O", 0.8544, 0.6091, 0.7435], ["O", 0.1858, 0.3792, 0.6149], ["Al", 0.2147, 0.833, 0.8578], ["O", 0.2297, 0.8943, 0.322], ["O", 0.4624, 0.9354, 0.6678], ["O", 0.4596, 0.6243, 0.5995], ["O", 0.4413, 0.1708, 0.6688], ["Al", 0.5255, 0.9878, 0.554], ["O", 0.0169, 0.2356, 0.6739], ["O", 0.5499, 0.0363, 0.3164], ["O", 0.9666, 0.0095, 0.8501], ["Al", 0.9038, 0.1996, 0.7243], ["O", 0.2021, 0.6781, 0.6447], ["O", 0.633, 0.6149, 0.8927], ["Ga", 0.2145, 0.6097, 0.4382], ["Al", 0.5391, 0.3621, 0.6576], ["O", 0.2588, 0.3517, 0.7492], ["O", 0.8205, 0.1145, 0.3506], ["O", 0.7973, 0.5065, 0.4388], ["O", 0.3572, 0.3511, 0.3956], ["Al", 0.5848, 0.7131, 0.7829], ["Al", 0.9608, 0.5073, 0.2872], ["Al", 0.4174, 0.2512, 0.3711], ["Ga", 0.6691, 0.5584, 0.7404], ["Al", 0.1677, 0.4308, 0.7773], ["Al", 0.7077, 0.0298, 0.6268], ["O", 0.042, 0.7737, 0.8354], ["O", 0.5657, 0.3403, 0.5876], ["O", 0.8942, 0.0466, 0.7514], ["O", 0.4069, 0.1058, 0.3972], ["Al", 0.761, 0.6389, 0.435], ["O", 0.6601, 0.8844, 0.6703], ["O", 0.5385, 0.4223, 0.2298], ["O", 0.6924, 0.0152, 0.8268], ["Al", 0.5542, 0.9061, 0.7148], ["O", 0.0245, 0.9463, 0.5785], ["Ga", 0.2059, 0.3011, 0.6806], ["O", 0.3561, 0.8526, 0.8215], ["O", 0.6189, 0.9157, 0.5723], ["O", 0.9542, 0.7441, 0.4304], ["Al", 0.1632, 0.0126, 0.5301], ["Al", 0.9904, 0.1555, 0.4824], ["O", 0.9331, 0.3737, 0.5977], ["Al", 0.1371, 0.6106, 0.7051], ["Al", 0.4608, 0.1186, 0.4608], ["O", 0.129, 0.8367, 0.5379], ["O", 0.0316, 0.2814, 0.5296], ["Al", 0.2253, 0.757, 0.5293], ["O", 0.0799, 0.1829, 0.3143], ["O", 0.9966, 0.3245, 0.7684], ["O", 0.5382, 0.0345, 0.4913], ["O", 0.7309, 0.6401, 0.3648], ["O", 0.3688, 0.7427, 0.3198], ["Al", 0.4135, 0.3768, 0.7751], ["Al", 0.7145, 0.7537, 0.6643], ["O", 0.3817, 0.4022, 0.5355], ["O", 0.3596, 0.8688, 0.5711], ["Al", 0.5255, 0.5164, 0.3805], ["Al", 0.2183, 0.7309, 0.3277], ["Al", 0.9986, 0.9964, 0.7161], ["Al", 0.9723, 0.5914, 0.4136], ["Al", 0.0548, 0.8181, 0.5996], ["Al", 0.0606, 0.9422, 0.8307], ["O", 0.7217, 0.8051, 0.8241], ["O", 0.201, 0.7361, 0.9095], ["O", 0.6806, 0.2163, 0.4285], ["O", 0.3462, 0.1709, 0.3129], ["Al", 0.3558, 0.4543, 0.5975], ["Al", 0.2156, 0.3693, 0.4035], ["Al", 0.01, 0.7376, 0.7697], ["O", 0.7667, 0.796, 0.4496], ["O", 0.2598, 0.3379, 0.2576], ["O", 0.1414, 0.0095, 0.2502], ["Ga", 0.4006, 0.0328, 0.3324], ["O", 0.0842, 0.682, 0.2794], ["O", 0.0371, 0.9069, 0.762], ["O", 0.5061, 0.6658, 0.3914], ["O", 0.1439, 0.6678, 0.3865], ["Al", 0.4314, 0.4726, 0.2557], ["O", 0.2772, 0.4909, 0.4529], ["Al", 0.0077, 0.2659, 0.604], ["Al", 0.081, 0.8398, 0.2847], ["O", 0.5122, 0.1163, 0.8544], ["Al", 0.6854, 0.0769, 0.4502], ["O", 0.1998, 0.9119, 0.6412], ["O", 0.6133, 0.9315, 0.4106], ["Ga", 0.718, 0.3129, 0.5893], ["O", 0.5527, 0.0432, 0.7505], ["O", 0.0423, 0.0247, 0.484], ["O", 0.8743, 0.0843, 0.6009], ["O", 0.4471, 0.6331, 0.2452], ["Ga", 0.7421, 0.4908, 0.337], ["Al", 0.9454, 0.8933, 0.4392], ["O", 0.578, 0.3855, 0.3623], ["O", 0.5355, 0.3816, 0.7303], ["O", 0.3851, 0.3693, 0.6486], ["O", 0.5396, 0.2882, 0.4842], ["Al", 0.304, 0.6968, 0.7855], ["Al", 0.8271, 0.991, 0.8169], ["O", 0.5359, 0.713, 0.4996], ["Al", 0.6057, 0.7865, 0.4382], ["O", 0.1125, 0.5887, 0.5518], ["O", 0.4822, 0.7758, 0.7616], ["Ga", 0.8387, 0.539, 0.6736], ["O", 0.2434, 0.5552, 0.8253], ["O", 0.531, 0.5445, 0.7955], ["O", 0.8983, 0.8831, 0.6675], ["Ga", 0.9849, 0.4193, 0.5206], ["Ga", 0.4402, 0.5278, 0.4844], ["O", 0.7965, 0.3626, 0.5237], ["Ga", 0.5805, 0.1443, 0.6897], ["Al", 0.5841, 0.7512, 0.5652], ["O", 0.1919, 0.4436, 0.3512], ["Al", 0.5392, 0.0078, 0.8173], ["Ga", 0.8077, 0.8147, 0.3328], ["O", 0.2708, 0.1383, 0.5807], ["H", 0.4095, 0.6676, 0.2211], ["H", 0.7235, 0.4562, 0.2438], ["H", 0.5063, 0.3535, 0.2043], ["H", 0.0705, 0.9927, 0.2262], ["H", 0.223, 0.6677, 0.9006], ["H", 0.6688, 0.5713, 0.9136], ["H", 0.7181, 0.7594, 0.8561], ["H", 0.5812, 0.5527, 0.8656]]}, "structure_after_r2scan": {"lattice_angstrom": [[11.46, 0.0, 0.0], [-5.73, 9.924, 0.0], [0.0, 0.0, 26.338]], "sites_fractional": [["Mo", 0.2529, 0.7773, 0.0702], ["Se", 0.9211, 0.4451, 0.007], ["Se", 0.9198, 0.4428, 0.1336], ["Mo", 0.4202, 0.1096, 0.0692], ["Se", 0.0858, 0.7776, 0.0078], ["Se", 0.0868, 0.7774, 0.1341], ["Mo", 0.2526, 0.2772, 0.0692], ["Se", 0.9203, 0.9431, 0.0071], ["Se", 0.9195, 0.9438, 0.1335], ["Mo", 0.4204, 0.6112, 0.0695], ["Se", 0.0856, 0.277, 0.0065], ["Se", 0.0865, 0.2762, 0.1331], ["Mo", 0.5866, 0.9438, 0.0694], ["Se", 0.2528, 0.6103, 0.0074], ["Se", 0.2538, 0.6105, 0.1331], ["Mo", 0.5867, 0.4437, 0.0695], ["Se", 0.2523, 0.1093, 0.0066], ["Se", 0.2555, 0.1127, 0.1326], ["Mo", 0.7535, 0.7767, 0.0702], ["Se", 0.4202, 0.4442, 0.0061], ["Se", 0.419, 0.4441, 0.1316], ["Mo", 0.9198, 0.1102, 0.0699], ["Se", 0.5878, 0.7771, 0.0063], ["Se", 0.5869, 0.778, 0.1327], ["Mo", 0.7543, 0.277, 0.0695], ["Se", 0.4184, 0.9418, 0.0062], ["Se", 0.4207, 0.9441, 0.1328], ["Mo", 0.92, 0.6104, 0.0709], ["Se", 0.5872, 0.2769, 0.0063], ["Se", 0.5872, 0.2761, 0.1318], ["Mo", 0.0865, 0.9438, 0.0707], ["Se", 0.755, 0.6107, 0.0073], ["Se", 0.7517, 0.6092, 0.1336], ["Mo", 0.0864, 0.4431, 0.0703], ["Se", 0.7538, 0.1103, 0.0063], ["Se", 0.7529, 0.11, 0.1328], ["O", 0.0476, 0.1985, 0.4181], ["O", 0.6738, 0.5528, 0.6639], ["O", 0.2087, 0.977, 0.8583], ["Ga", 0.4086, 0.2394, 0.5385], ["O", 0.1425, 0.0915, 0.6846], ["O", 0.9331, 0.6272, 0.6153], ["O", 0.4724, 0.5121, 0.3151], ["O", 0.2295, 0.5477, 0.73], ["O", 0.0132, 0.4791, 0.4542], ["Al", 0.1983, 0.1499, 0.2796], ["Al", 0.2559, 0.0718, 0.6438], ["O", 0.9634, 0.4819, 0.6798], ["Al", 0.6923, 0.3273, 0.4646], ["O", 0.7781, 0.4515, 0.2677], ["Al", 0.298, 0.8282, 0.6338], ["Al", 0.1179, 0.3367, 0.2925], ["Al", 0.4724, 0.6699, 0.3192], ["O", 0.3583, 0.2495, 0.8238], ["O", 0.7195, 0.76, 0.5943], ["O", 0.0124, 0.3854, 0.266], ["O", 0.923, 0.9315, 0.3752], ["O", 0.6854, 0.3309, 0.661], ["Al", 0.6432, 0.9663, 0.3422], ["O", 0.6468, 0.8168, 0.3167], ["Al", 0.0251, 0.5311, 0.6131], ["O", 0.8922, 0.4885, 0.3494], ["O", 0.6654, 0.7036, 0.7308], ["O", 0.9014, 0.7739, 0.2865], ["O", 0.2989, 0.0639, 0.4943], ["O", 0.1335, 0.6991, 0.752], ["Al", 0.9523, 0.0978, 0.3637], ["O", 0.2878, 0.7364, 0.4732], ["O", 0.7272, 0.1158, 0.6852], ["Al", 0.8687, 0.9172, 0.6038], ["O", 0.5658, 0.5108, 0.4455], ["O", 0.8031, 0.0495, 0.4743], ["Al", 0.3652, 0.1208, 0.8487], ["O", 0.614, 0.1051, 0.595], ["O", 0.8382, 0.5867, 0.7434], ["O", 0.1675, 0.3547, 0.6125], ["Al", 0.1999, 0.8125, 0.8587], ["O", 0.2144, 0.8711, 0.3197], ["O", 0.4479, 0.9152, 0.6656], ["O", 0.439, 0.6015, 0.597], ["O", 0.4244, 0.1505, 0.667], ["Al", 0.5089, 0.9671, 0.5524], ["O", 0.9991, 0.2149, 0.6726], ["O", 0.5354, 0.0137, 0.3146], ["O", 0.9468, 0.9839, 0.8486], ["Al", 0.8868, 0.1781, 0.7234], ["O", 0.1856, 0.6577, 0.6433], ["O", 0.6581, 0.5826, 0.8867], ["Ga", 0.1998, 0.5878, 0.4363], ["Al", 0.5222, 0.3414, 0.6559], ["O", 0.2416, 0.3306, 0.7476], ["O", 0.8077, 0.0917, 0.3472], ["O", 0.7821, 0.4838, 0.4361], ["O", 0.3423, 0.3277, 0.3938], ["Al", 0.5655, 0.6906, 0.7828], ["Al", 0.9468, 0.4836, 0.2848], ["Al", 0.4037, 0.2295, 0.3685], ["Ga", 0.6527, 0.5371, 0.7397], ["Al", 0.1516, 0.4108, 0.7758], ["Al", 0.688, 0.0074, 0.6262], ["O", 0.0264, 0.7503, 0.8356], ["O", 0.5504, 0.3207, 0.5859], ["O", 0.8803, 0.0259, 0.7503], ["O", 0.3917, 0.0834, 0.3951], ["Al", 0.7467, 0.6166, 0.4329], ["O", 0.643, 0.8628, 0.6702], ["O", 0.5346, 0.4036, 0.2328], ["O", 0.6778, 0.0003, 0.8215], ["Al", 0.5378, 0.8877, 0.7141], ["O", 0.0072, 0.9256, 0.5775], ["Ga", 0.188, 0.2798, 0.6788], ["O", 0.3391, 0.8318, 0.8209], ["O", 0.5993, 0.8928, 0.5719], ["O", 0.9402, 0.7219, 0.4282], ["Al", 0.1456, 0.9907, 0.5287], ["Al", 0.9737, 0.1336, 0.4804], ["O", 0.9152, 0.3526, 0.5965], ["Al", 0.121, 0.5895, 0.7036], ["Al", 0.4412, 0.094, 0.4592], ["O", 0.1111, 0.8147, 0.5367], ["O", 0.0123, 0.2585, 0.5279], ["Al", 0.2081, 0.7358, 0.5274], ["O", 0.0681, 0.1609, 0.3119], ["O", 0.9802, 0.305, 0.7668], ["O", 0.5222, 0.0124, 0.4893], ["O", 0.7156, 0.6175, 0.363], ["O", 0.3546, 0.7202, 0.3172], ["Al", 0.3959, 0.3549, 0.7734], ["Al", 0.6987, 0.7344, 0.6647], ["O", 0.3664, 0.3801, 0.5336], ["O", 0.3422, 0.8492, 0.5693], ["Al", 0.5115, 0.4948, 0.3789], ["Al", 0.2038, 0.7078, 0.3254], ["Al", 0.9836, 0.9745, 0.7156], ["Al", 0.9575, 0.5685, 0.4113], ["Al", 0.0373, 0.7968, 0.5984], ["Al", 0.0433, 0.9183, 0.8307], ["O", 0.6944, 0.7854, 0.8267], ["O", 0.194, 0.7258, 0.9124], ["O", 0.6702, 0.1961, 0.4262], ["O", 0.3336, 0.1482, 0.3099], ["Al", 0.3376, 0.4311, 0.5953], ["Al", 0.2009, 0.347, 0.4017], ["Al", 0.9941, 0.7145, 0.7698], ["O", 0.7531, 0.7742, 0.4472], ["O", 0.2495, 0.3169, 0.2554], ["O", 0.1222, 0.9842, 0.2487], ["Ga", 0.3853, 0.0096, 0.33], ["O", 0.0702, 0.6583, 0.2772], ["O", 0.0203, 0.8834, 0.7618], ["O", 0.4922, 0.6447, 0.39], ["O", 0.1298, 0.6458, 0.3844], ["Al", 0.4214, 0.4524, 0.2538], ["O", 0.2626, 0.469, 0.4511], ["Al", 0.9889, 0.2438, 0.6025], ["Al", 0.0662, 0.8155, 0.2819], ["O", 0.4951, 0.095, 0.8544], ["Al", 0.6699, 0.0554, 0.4485], ["O", 0.1832, 0.8908, 0.6397], ["O", 0.5997, 0.9105, 0.4085], ["Ga", 0.702, 0.2925, 0.5875], ["O", 0.527, 0.0213, 0.7493], ["O", 0.0266, 0.003, 0.4823], ["O", 0.8552, 0.0623, 0.6004], ["O", 0.4398, 0.614, 0.2429], ["Ga", 0.728, 0.4689, 0.3344], ["Al", 0.9317, 0.8714, 0.437], ["O", 0.5639, 0.3641, 0.3604], ["O", 0.5186, 0.3609, 0.7286], ["O", 0.3683, 0.3482, 0.6469], ["O", 0.5234, 0.2638, 0.4823], ["Al", 0.2873, 0.6772, 0.7843], ["Al", 0.809, 0.9691, 0.8155], ["O", 0.5227, 0.6926, 0.498], ["Al", 0.5926, 0.7657, 0.4364], ["O", 0.0953, 0.5677, 0.5505], ["O", 0.4654, 0.7558, 0.7604], ["Ga", 0.8222, 0.518, 0.6728], ["O", 0.2265, 0.5352, 0.8236], ["O", 0.5122, 0.5219, 0.7946], ["O", 0.8824, 0.8622, 0.6669], ["Ga", 0.968, 0.3983, 0.5189], ["Ga", 0.4261, 0.5071, 0.4827], ["O", 0.78, 0.3427, 0.5219], ["Ga", 0.5634, 0.1253, 0.6892], ["Al", 0.5666, 0.7291, 0.5641], ["O", 0.178, 0.4206, 0.3492], ["Al", 0.5213, 0.9883, 0.8161], ["Ga", 0.7934, 0.7919, 0.3308], ["O", 0.2546, 0.1171, 0.5793], ["H", 0.3941, 0.6432, 0.2201], ["H", 0.7138, 0.4406, 0.2412], ["H", 0.5017, 0.3182, 0.216], ["H", 0.0456, 0.9667, 0.2276], ["H", 0.2181, 0.658, 0.905], ["H", 0.716, 0.5447, 0.8899], ["H", 0.7104, 0.7358, 0.8536], ["H", 0.5906, 0.5268, 0.8619]]}, "definitions": "The barrier for holes is the channel's valence edge less the insulator's, and that for electrons is the insulator's conduction edge less the channel's. By our own rule, the glass's valence edge passes over one filled level for every 20 anions, which in oxides usually puts it 0.2 to 0.7 eV under the highest, and with nitrogen can put it further. Its conduction edge passes over up to as many empty levels that are spread over fewer than ten atoms.", "run_times": ["r²SCAN and HSE06 on the channel in our DFT code, 2 runs (3 to 12 atoms): 10 to 58 s each on 16 vCPUs (AMD EPYC).", "melt, quench and vibrations of the glass with PET-MAD, 6 runs (125 atoms): 2,874 to 4,564 s each on 4 vCPUs (AMD EPYC).", "r²SCAN relaxation of the glass in our DFT code, 6 runs (125 atoms): 117 to 201 s each on 16 vCPUs (AMD EPYC).", "levels of the glass in our DFT code, once with HSE06 and twice with dielectric-dependent PBE0, 6 runs (125 atoms): 174 to 413 s each on 16 vCPUs (AMD EPYC, Intel Xeon).", "melt and quench of the film with PET-MAD, 16 runs (162 atoms): 1,390 to 3,641 s each on 4 vCPUs (AMD EPYC, Intel Xeon).", "relaxation of the sheet on the film with PET-MAD and D3, 16 runs (198 atoms): 428 to 922 s each on 4 vCPUs (AMD EPYC, Intel Xeon).", "r²SCAN+rVV10 relaxation of the stack in our DFT code, 16 runs (198 atoms): 62 to 133 s each on 16 vCPUs (AMD EPYC)."]}